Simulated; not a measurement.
{"formula": "EuVO2(SeO3)2", "space_group": "P-1", "property": "orbital make-up of the electronic states", "method": {"name": "r²SCAN, with Löwdin's projections of the states", "program": "our DFT code", "known_error": "In our tests on 61 crystals, our DFT code and VASP agreed within 0.05 eV on a centre and 1 point on a share nine times in ten, but another choice of orbitals often changes a share by 10 to 60% of itself, and typically moves a centre by 0.1 eV, or by 0.3 for an early metal's d and 0.7 for a metal's p."}, "notes": ["Our DFT code projects the states on free atoms' orbitals, made orthogonal by Löwdin's method, and our own script averages over energy, so counts and shares are approximate.", "A shell's centre is the mean energy of the middle 80% of its filled states, over all its element's atoms, and its marks are the means around their 10% and 90% points. Its count includes its share of the bonds, so a formally empty shell has one too.", "What a shell has below the lowest energy that is counted, as in the 2s bands of N, O and F, is left out, so its count can be short.", "Energies are from the valence-band top, and states are counted down to −12 eV. A shell may have gaps between its marks, so its centre is a mean and needn't be a level. Weight in a distant band can pull a mark far out, and the centre too.", "The shares of the highest filled and the lowest empty state are means over any states that are degenerate with them. Those within 0.3 eV can differ, since a flatter band nearby can outweigh that state.", "The rest of the states lies in shells that aren't named, such as most elements' outer s, or in no orbital, as between the atoms. Most metals' empty p shells aren't projected on, so their neighbours' counts and shares take in part of that weight.", "The d shell of Eu is wide enough to take in part of the neighbours' states, so its weight in the filled states can be too high.", "These states are calculated without spin–orbit coupling, which would split Eu 4f and Se 4p.", "The remaining notes are on the crystal's structure and ground state.", "r²SCAN puts Eu's filled 4f levels too high, which narrows the gap of a compound of divalent Eu or closes it, and its volume can be 5% too small. It also binds trivalent Eu too weakly, by about 0.6 eV for each Eu atom beyond its usual error, in our test against measurement.", "Beside the open 4f shell of trivalent Ce, Eu or Yb, the gap in r²SCAN usually opens at the 4f levels, and was 4 to 8 times too narrow in our tests on five oxides.", "r²SCAN can choose the wrong magnetic order, or give one to a crystal that really has none."], "caution": "The crystal's structure or ground state is in some doubt; see the notes after the results.", "structure": {"cell": {"a": 6.766, "b": 7.085, "c": 13.534, "alpha": 89.16, "beta": 89.13, "gamma": 89.83}, "sites": [["Eu", "2i", 0.0765, 0.2493, 0.4315], ["Eu", "2i", 0.3765, 0.7536, 0.3631], ["V", "2i", 0.3665, 0.4658, 0.8844], ["V", "2i", 0.3892, 0.9827, 0.8833], ["Se", "2i", 0.0282, 0.2432, 0.1494], ["Se", "2i", 0.1057, 0.2419, 0.6607], ["Se", "2i", 0.2093, 0.7473, 0.0915], ["Se", "2i", 0.4518, 0.7449, 0.638], ["O", "2i", 0.0247, 0.5798, 0.396], ["O", "2i", 0.0251, 0.7545, 0.7302], ["O", "2i", 0.0339, 0.9224, 0.4008], ["O", "2i", 0.1021, 0.564, 0.8944], ["O", "2i", 0.1069, 0.9466, 0.8913], ["O", "2i", 0.2086, 0.7552, 0.2143], ["O", "2i", 0.2918, 0.746, 0.5419], ["O", "2i", 0.3011, 0.2405, 0.5804], ["O", "2i", 0.3038, 0.2507, 0.9259], ["O", "2i", 0.3613, 0.9384, 0.0594], ["O", "2i", 0.3631, 0.5554, 0.068], ["O", "2i", 0.3821, 0.0811, 0.3941], ["O", "2i", 0.3823, 0.4288, 0.3936], ["O", "2i", 0.406, 0.4316, 0.7672], ["O", "2i", 0.4254, 0.0516, 0.7694], ["O", "2i", 0.4338, 0.7499, 0.8818]], "relaxed_in": "r²SCAN", "starting_structure": "a measured one from the Crystallography Open Database"}, "values": {"filled_shells": {"Eu 5d": {"electrons_per_atom": 1.1, "centre_eV": -3.34, "lower_mark_eV": -6.5, "upper_mark_eV": -1.1}, "Eu 4f": {"electrons_per_atom": 6.2, "centre_eV": -1.06, "lower_mark_eV": -1.8, "upper_mark_eV": -0.4}, "V 3d": {"electrons_per_atom": 2.9, "centre_eV": -3.26, "lower_mark_eV": -5.3, "upper_mark_eV": -1.4}, "Se 4p": {"electrons_per_atom": 2.1, "centre_eV": -4.76, "lower_mark_eV": -6.3, "upper_mark_eV": -1.2}, "O 2p": {"electrons_per_atom": 4.8, "centre_eV": -2.6, "lower_mark_eV": -5.7, "upper_mark_eV": -0.7}}, "shares_within_0.3_eV_of_the_valence_band_top_percent": {"O 2p": 59, "Eu 4f": 24, "Se 4p": 8, "Eu 5d": 1, "V 3d": 1, "the rest": 8}, "shares_within_0.3_eV_of_the_conduction_band_bottom_percent": {"Eu 4f": 84, "O 2p": 12, "Se 4p": 1, "the rest": 2}, "shares_of_the_highest_filled_state_percent": {"O 2p": 63, "Eu 4f": 17, "Se 4p": 10, "Eu 5d": 1, "V 3d": 1, "the rest": 9}, "shares_of_the_lowest_empty_state_percent": {"Eu 4f": 93, "O 2p": 5, "the rest": 1}, "other_spins_edge_below_the_valence_band_top_eV": 0.17, "other_spins_edge_above_the_conduction_band_bottom_eV": 2.31, "top_and_bottom_have_opposite_spins": false}, "ground_state": {"method": "r²SCAN", "program": "our DFT code", "energy_above_hull_meV_per_atom": 0, "magnetic_order": "ferromagnetic", "kind_of_order_is_decided_in_this_method": false}, "notes_on_the_results": {"notes": ["The remaining notes are on the crystal's structure and ground state.", "The crystal's relaxation began in space group P2_1/m with 48 atoms in the primitive cell, and didn't keep that symmetry.", "Its Eu has a moment of about 6 μB, which marks it as trivalent, or nearly so. The real trivalent ion has no moment in its ground state, since its orbital moment, which is left out here, cancels its spin. r²SCAN also puts its one empty majority-spin 4f level at or just above the Fermi level, which closes any real gap or makes it far too narrow.", "The magnetic order is undecided, since an order that lay near or below parallel spins in rougher runs has no final run on this structure."]}, "run_times": {"this_property": ["Our DFT code, r²SCAN single point with density of states (96 atoms, 45 k-points, 128-point k-mesh for the density of states, spin-polarised): 2.0 h on 16 vCPUs (AMD EPYC)."]}}